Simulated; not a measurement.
{"formula": "ScHS", "space_group": "P-6m2", "property": "spin–orbit splittings at the band edges", "method": {"name": "r²SCAN with spin–orbit coupling", "program": "dft", "known_error": "In our tests on 11 semiconductors with no atom heavier than tellurium, r²SCAN's split-off energies were typically 5% under the measured ones (in Carrier and Wei, arXiv:cond-mat/0403409), while its gaps are usually too narrow, and its spin splittings have had only one test against measurement (Sakano et al., arXiv:1205.3005)."}, "notes": ["The bands, and so the gap, were made self-consistent with spin–orbit coupling, with no atom moved.", "The remaining notes are on the crystal's structure and ground state.", "The gap in r²SCAN is typically 20 to 30% too narrow, by our tests."], "structure": {"cell": {"a": 3.5, "c": 3.523}, "sites": [["Sc", "1a", 0, 0, 0], ["H", "1c", "1/3", "2/3", 0], ["S", "1f", "2/3", "1/3", 0.5]], "relaxed_in": "r²SCAN", "starting_structure": "a calculated one, made by putting other elements into a structure from the Materials Project or the Crystallography Open Database and relaxing it with the learned potential PET-OMat"}, "values": {"r²SCAN_gap_without_the_coupling_eV": 1.23, "r²SCAN_gap_with_the_coupling_eV": 1.22, "valence_top_at": "A", "conduction_bottom_at": "A", "valence_spin_splitting_meV": 0, "valence_spin_splitting_coefficient_α_eV_Å": "under 0.05", "conduction_spin_splitting_meV": 0, "conduction_spin_splitting_coefficient_α_eV_Å": "under 0.05"}, "ground_state": {"method": "r²SCAN", "program": "dft", "energy_above_hull_meV_per_atom": 0, "magnetic_order": "none"}, "notes_on_the_results": {"notes": ["Without the coupling, neither edge is a threefold level that lies clear of the other bands, so no split-off energy is given.", "Spins at the valence edge: the band's two branches lie within 1 meV of each other. Near A they have no splitting that is linear in k, or one with a coefficient under 0.05 eV Å.", "Spins at the conduction edge: the band's two branches lie within 1 meV of each other. Near A they have no splitting that is linear in k, or one with a coefficient under 0.05 eV Å. The fit gives about 0.039, which is too small to be resolved here."]}, "run_times": {"this_property": ["r²SCAN+SOC single point with band energies (3 atoms, 7×7×7 k-mesh, with a search for the band edges over many further k-points): 4 s on 4 vCPUs (AMD EPYC)."]}}